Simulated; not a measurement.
{"formula": "LaAg2BiO2Se2", "space_group": "P4mm", "property": "lattice thermal conductivity", "of": {"temperature_K": 300}, "method": {"name": "harmonic phonons by finite displacements in r²SCAN", "program": "Our DFT code for the forces and phonopy 4.13 for the interpolation, with our own scripts for the force constants and sums", "known_error": "In our tests of r²SCAN, 11 of 136 crystals with a measured structure had an imaginary mode, and in 7 crystals whose lowest mode was at 20i to 73i cm⁻¹, VASP's lay within 9 cm⁻¹ of it."}, "notes": ["The vibrations are calculated without spin–orbit coupling, which can shift them with such heavy atoms.", "The remaining notes are on the crystal's structure and ground state.", "The ground state's two gaps alone don't show whether spin–orbit coupling has inverted the bands.", "r²SCAN puts Cu's and Ag's filled d levels too high, so such a compound's gap is typically 0.6 to 1.1 eV too narrow, and can close.", "With spin–orbit coupling a gap in r²SCAN is usually too narrow, unless the bands are inverted, so it needn't be nearer the real one than the gap without."], "caution": "Some of these results are doubtful; see the notes after them.", "values": {"conductivity_W_per_m_K": null}, "structure": {"cell": {"a": 4.066, "c": 9.49}, "sites": [["Ag", "2c", 0.5, 0, 0], ["La", "1a", 0, 0, 0.3693], ["Bi", "1b", 0.5, 0.5, 0.6255], ["O", "2c", 0.5, 0, 0.5044], ["Se", "1a", 0, 0, 0.8064], ["Se", "1b", 0.5, 0.5, 0.204]], "relaxed_in": "r²SCAN", "starting_structure": "a calculated one from the Open Quantum Materials Database"}, "ground_state": {"method": "r²SCAN", "program": "our DFT code", "energy_above_hull_meV_per_atom": 11, "magnetic_order": "none"}, "notes_on_the_results": {"notes": ["No conductivity was calculated, since the Boltzmann equation needs every phonon to be real.", "There are imaginary modes at 3 of the 6 wavevectors that were calculated. The lowest calculated mode is 15i cm⁻¹ at M. It has 100% of its kinetic energy on Ag, and moves the atoms mostly perpendicular to c. Ag moves furthest. So the crystal would probably distort at 0 K, unless zero-point motion prevents it. Heat can make such a structure stable, which harmonic phonons can't show."]}, "run_times": {"this_property": ["Our DFT code, r²SCAN single point (8 atoms, 512 k-points): 32 s on 4 vCPUs (AMD EPYC).", "Our DFT code, r²SCAN single point, 42 runs: from 20 s (8 atoms, 512 k-points) to 65 s (16 atoms, 256 k-points) on 16 vCPUs, summing to 27 min.", "Our DFT code, r²SCAN DFPT permittivity and Born charges with their ground state (8 atoms, 144 k-points, 486-point k-mesh for the density and further k-points of its own for the field's response): 64 s on 16 vCPUs (AMD EPYC).", "phonopy, phonon spectrum and thermal properties from given force constants (8 atoms): 2 s on 4 vCPUs (Intel Xeon).", "phonopy, phonon density of states from given force constants (8 atoms): 2 s on 4 vCPUs (Intel Xeon).", "Together these used 7.5 vCPU-hours."]}}